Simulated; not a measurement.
{"formula": "C4H16CaCl2N8O4", "space_group": "P2_1/c", "property": "spin–orbit splittings at the band edges", "method": {"name": "r²SCAN with spin–orbit coupling", "program": "dft", "known_error": "In our tests on 11 semiconductors with no atom heavier than tellurium, r²SCAN's split-off energies were typically 5% under the measured ones (in Carrier and Wei, arXiv:cond-mat/0403409), while its gaps are usually too narrow, and its spin splittings have had only one test against measurement (Sakano et al., arXiv:1205.3005)."}, "notes": ["The bands, and so the gap, were made self-consistent with spin–orbit coupling, with no atom moved.", "The crystal has an inversion, which with time reversal keeps every level twofold, so no band's spins are split.", "Coordinates of k are in the reciprocal axes of the conventional cell.", "The remaining notes are on the crystal's structure and ground state.", "In a crystal of molecules, the gap in r²SCAN+rVV10 was typically 35 to 45% narrower than by G₀W₀ in our tests."], "values": {"r²SCAN_gap_without_the_coupling_eV": 5.91, "r²SCAN_gap_with_the_coupling_eV": 5.91, "valence_top_at": "near k = (0.5, 0.25, 0)", "conduction_bottom_at": "Γ", "valence_spin_splitting_meV": 0, "valence_spin_splitting_coefficient_α_eV_Å": 0, "conduction_spin_splitting_meV": 0, "conduction_spin_splitting_coefficient_α_eV_Å": 0}, "structure": {"cell": {"a": 8.063, "b": 12.453, "c": 7.56, "beta": 113.24}, "sites": [["Ca", "2a", 0, 0, 0], ["C", "4e", 0.1238, 0.0995, 0.6598], ["C", "4e", 0.297, 0.6981, 0.5032], ["O", "4e", 0.0458, 0.1054, 0.775], ["O", "4e", 0.1523, 0.6438, 0.4393], ["N", "4e", 0.123, 0.1836, 0.5484], ["N", "4e", 0.2149, 0.0113, 0.6493], ["N", "4e", 0.2972, 0.6985, 0.9556], ["N", "4e", 0.4545, 0.6529, 0.6157], ["H", "4e", 0.0481, 0.2485, 0.5501], ["H", "4e", 0.1674, 0.1751, 0.4412], ["H", "4e", 0.1803, 0.6657, 0.8609], ["H", "4e", 0.2074, 0.5541, 0.2248], ["H", "4e", 0.2681, 0.0063, 0.5485], ["H", "4e", 0.4125, 0.6548, 0.0062], ["H", "4e", 0.4511, 0.5787, 0.6687], ["H", "4e", 0.4356, 0.1993, 0.8177], ["Cl", "4e", 0.3189, 0.0718, 0.2802]], "relaxed_in": "r²SCAN+rVV10", "starting_structure": "a calculated one from the Materials Project"}, "ground_state": {"method": "r²SCAN+rVV10", "program": "dft", "energy_above_hull_meV_per_atom": 11, "magnetic_order": "none"}, "notes_on_the_results": {"notes": ["Without the coupling, neither edge is a threefold level that lies clear of the other bands, so no split-off energy is given."]}, "run_times": {"this_property": ["r²SCAN single point, 2 runs (70 atoms): 10 s (20 k-points) and 17 s (60 k-points) on 16 vCPUs (AMD EPYC).", "r²SCAN single point with band energies, 3 runs (70 atoms, 20 k-points): from 13 s (bands at 23 k-points) to 28 s (bands at 69 k-points) on 16 vCPUs (AMD EPYC), summing to 55 s.", "r²SCAN+SOC single point with band energies (70 atoms, 20 k-points, with a search for the band edges over many further k-points): 48 s on 16 vCPUs (AMD EPYC).", "Together these used 35 vCPU-minutes."]}}